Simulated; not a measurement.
{"formula": "C13H15NO4S", "space_group": "P2_1", "property": "electric field gradients and quadrupole couplings", "method": {"name": "r²SCAN+rVV10", "program": "dft", "known_error": "In our tests on 74 crystals, 83 quadrupole couplings of various elements lay typically 10% from the measured ones, and within 25% four times in five, though small ones can be far off."}, "notes": ["The gradients are for atoms at rest. Vzz is the tensor's principal value of largest size. A coupling is the size of eQVzz/h, for the isotope's tabulated quadrupole moment Q (Stone, IAEA, INDC(NDS)-0833, 2021). A site's number counts its element's sites in the structure's order.", "Our tests had no ²H, and no ¹⁴N in a molecule. Where water or a CH₃, NH₃ or NH₄ group turns, a measured coupling is an average, and can be far smaller.", "The remaining notes are on the crystal's structure and ground state.", "In a crystal of molecules, the gap in r²SCAN+rVV10 was typically 35 to 45% narrower than by G₀W₀ in our tests."], "caution": "Some of these results are doubtful; see the notes after them.", "structure": {"cell": {"a": 10.844, "b": 5.072, "c": 11.662, "beta": 99.99}, "sites": [["C", "2a", 0.0359, 0, 0.2805], ["C", "2a", 0.0526, 0.881, 0.3902], ["C", "2a", 0.0752, 0.4397, 0.8119], ["C", "2a", 0.1198, 0.1903, 0.2563], ["C", "2a", 0.1318, 0.1618, 0.8091], ["C", "2a", 0.1533, 0.9557, 0.474], ["C", "2a", 0.1581, 0.0357, 0.9294], ["C", "2a", 0.2206, 0.2659, 0.3416], ["C", "2a", 0.2375, 0.1487, 0.4515], ["C", "2a", 0.2701, 0.4679, 0.7569], ["C", "2a", 0.318, 0.9064, 0.0873], ["C", "2a", 0.3966, 0.5447, 0.3952], ["C", "2a", 0.4014, 0.6802, 0.0666], ["H", "2a", 0.0118, 0.2325, 0.589], ["H", "2a", 0.0555, 0.4919, 0.8973], ["H", "2a", 0.0666, 0.0305, 0.7549], ["H", "2a", 0.1076, 0.2829, 0.1712], ["H", "2a", 0.1678, 0.8611, 0.5588], ["H", "2a", 0.2351, 0.8418, 0.1205], ["H", "2a", 0.3032, 0.0659, 0.7462], ["H", "2a", 0.3146, 0.2053, 0.5191], ["H", "2a", 0.3494, 0.5335, 0.009], ["H", "2a", 0.368, 0.0541, 0.1454], ["H", "2a", 0.3607, 0.6257, 0.4697], ["H", "2a", 0.4377, 0.5839, 0.1493], ["H", "2a", 0.4436, 0.6985, 0.3538], ["H", "2a", 0.4629, 0.3857, 0.4248], ["H", "2a", 0.4806, 0.7481, 0.0283], ["O", "2a", 0.0743, 0.9427, 0.9728], ["O", "2a", 0.1801, 0.6111, 0.7922], ["O", "2a", 0.2782, 0.0436, 0.9767], ["O", "2a", 0.2968, 0.4524, 0.3088], ["N", "2a", 0.2421, 0.2121, 0.7583], ["S", "2a", 0.3936, 0.6141, 0.718]], "relaxed_in": "r²SCAN+rVV10", "starting_structure": "a measured one from the Crystallography Open Database"}, "values": {"sites": {"C1": {"Vzz_1e21_V_per_m2": 2.27, "asymmetry": 0.66}, "C2": {"Vzz_1e21_V_per_m2": 2.34, "asymmetry": 0.14}, "C3": {"Vzz_1e21_V_per_m2": 4.95, "asymmetry": 0.43}, "C4": {"Vzz_1e21_V_per_m2": 2.25, "asymmetry": 0.13}, "C5": {"Vzz_1e21_V_per_m2": 2.8, "asymmetry": 0.47}, "C6": {"Vzz_1e21_V_per_m2": 3.02, "asymmetry": 0.13}, "C7": {"Vzz_1e21_V_per_m2": 3.42, "asymmetry": 0.92}, "C8": {"Vzz_1e21_V_per_m2": -3.53, "asymmetry": 0.04}, "C9": {"Vzz_1e21_V_per_m2": 2.05, "asymmetry": 0.23}, "C10": {"Vzz_1e21_V_per_m2": -2.89, "asymmetry": 0.59}, "C11": {"Vzz_1e21_V_per_m2": 5.52, "asymmetry": 0.18}, "C12": {"Vzz_1e21_V_per_m2": 4.53, "asymmetry": 0.11}, "C13": {"Vzz_1e21_V_per_m2": 0.74, "asymmetry": 0.22}, "H1": {"Vzz_1e21_V_per_m2": 2.87, "asymmetry": 0.09, "isotope": "2H", "quadrupole_coupling_size_MHz": 0.199, "highest_NQR_line_MHz": 0.153}, "H2": {"Vzz_1e21_V_per_m2": 2.54, "asymmetry": 0.01, "isotope": "2H", "quadrupole_coupling_size_MHz": 0.176, "highest_NQR_line_MHz": 0.132}, "H3": {"Vzz_1e21_V_per_m2": 2.63, "asymmetry": 0.04, "isotope": "2H", "quadrupole_coupling_size_MHz": 0.182, "highest_NQR_line_MHz": 0.138}, "H4": {"Vzz_1e21_V_per_m2": 2.8, "asymmetry": 0.07, "isotope": "2H", "quadrupole_coupling_size_MHz": 0.193, "highest_NQR_line_MHz": 0.148}, "H5": {"Vzz_1e21_V_per_m2": 2.85, "asymmetry": 0.06, "isotope": "2H", "quadrupole_coupling_size_MHz": 0.197, "highest_NQR_line_MHz": 0.151}, "H6": {"Vzz_1e21_V_per_m2": 2.68, "asymmetry": 0.06, "isotope": "2H", "quadrupole_coupling_size_MHz": 0.186, "highest_NQR_line_MHz": 0.142}, "H7": {"Vzz_1e21_V_per_m2": 3.19, "asymmetry": 0.18, "isotope": "2H", "quadrupole_coupling_size_MHz": 0.221, "highest_NQR_line_MHz": 0.175}, "H8": {"Vzz_1e21_V_per_m2": 2.88, "asymmetry": 0.09, "isotope": "2H", "quadrupole_coupling_size_MHz": 0.199, "highest_NQR_line_MHz": 0.154}, "H9": {"Vzz_1e21_V_per_m2": 2.81, "asymmetry": 0.04, "isotope": "2H", "quadrupole_coupling_size_MHz": 0.194, "highest_NQR_line_MHz": 0.148}, "H10": {"Vzz_1e21_V_per_m2": 2.7, "asymmetry": 0.09, "isotope": "2H", "quadrupole_coupling_size_MHz": 0.186, "highest_NQR_line_MHz": 0.144}, "H11": {"Vzz_1e21_V_per_m2": 2.66, "asymmetry": 0.09, "isotope": "2H", "quadrupole_coupling_size_MHz": 0.184, "highest_NQR_line_MHz": 0.142}, "H12": {"Vzz_1e21_V_per_m2": 2.82, "asymmetry": 0.03, "isotope": "2H", "quadrupole_coupling_size_MHz": 0.195, "highest_NQR_line_MHz": 0.148}, "H13": {"Vzz_1e21_V_per_m2": 2.69, "asymmetry": 0.1, "isotope": "2H", "quadrupole_coupling_size_MHz": 0.186, "highest_NQR_line_MHz": 0.144}, "H14": {"Vzz_1e21_V_per_m2": 2.69, "asymmetry": 0.08, "isotope": "2H", "quadrupole_coupling_size_MHz": 0.186, "highest_NQR_line_MHz": 0.143}, "H15": {"Vzz_1e21_V_per_m2": 2.82, "asymmetry": 0.03, "isotope": "2H", "quadrupole_coupling_size_MHz": 0.195, "highest_NQR_line_MHz": 0.148}, "O1": {"Vzz_1e21_V_per_m2": -14.0, "asymmetry": 0.06, "isotope": "17O", "quadrupole_coupling_size_MHz": 8.68, "highest_NQR_line_MHz": 2.6}, "O2": {"Vzz_1e21_V_per_m2": 15.9, "asymmetry": 0.63, "isotope": "17O", "quadrupole_coupling_size_MHz": 9.87, "highest_NQR_line_MHz": 2.78}, "O3": {"Vzz_1e21_V_per_m2": 15.0, "asymmetry": 0.27, "isotope": "17O", "quadrupole_coupling_size_MHz": 9.26, "highest_NQR_line_MHz": 2.74}, "O4": {"Vzz_1e21_V_per_m2": 17.3, "asymmetry": 0.7, "isotope": "17O", "quadrupole_coupling_size_MHz": 10.7, "highest_NQR_line_MHz": 2.97}, "N": {"Vzz_1e21_V_per_m2": -8.21, "asymmetry": 0.32, "Vzz_axis": "at 85° to the line to its nearest atom, an H", "isotope": "14N", "quadrupole_coupling_size_MHz": 4.06, "highest_NQR_line_MHz": 3.36}, "S": {"Vzz_1e21_V_per_m2": 20.4, "asymmetry": 0.62, "isotope": "33S", "quadrupole_coupling_size_MHz": 34.3, "highest_NQR_line_MHz": 18.2}}}, "ground_state": {"method": "r²SCAN+rVV10", "program": "dft", "energy_above_hull_meV_per_atom": 208, "magnetic_order": "none"}, "notes_on_the_results": {"notes": ["By Löwdin's projections, N's p orbital along the axis of Vzz holds 1.60 electrons, and the two across it 1.23 each on average. These counts move charge from anions to cations, so they compare only between sites with like neighbours, and to about 0.03 electron. In our tests such counts followed large changes of a gradient, but not always those of about 10%.", "Where the asymmetry is near 1, Vzz's sign and axis say little."]}, "run_times": {"this_property": ["r²SCAN+rVV10 single point with electric field gradients (68 atoms, 72 k-points): 40 s on 16 vCPUs (Intel Xeon).", "r²SCAN+rVV10 single point (68 atoms, 72 k-points): 64 s on 16 vCPUs (Intel Xeon).", "Together these used 28 vCPU-minutes."]}}